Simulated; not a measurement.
{"formula": "MgCrPd14", "space_group": "P4/mmm", "property": "relaxed structure and formation energy", "method": {"name": "r²SCAN", "program": "dft", "known_error": "On magnetic metals in our tests, it missed measured formation enthalpies by 0.08 eV per atom and volumes by 2% on average. Its competing phases and elements may have used any of our builds. Put on one zero, their energies agreed within 0.13 meV per atom in nine of ten, but about one magnetic run in fifty ended in another state."}, "notes": ["A learned potential took the relaxation's first steps, and DFT finished it. No distortion of lower symmetry was looked for, except any that an order of spins or orbitals brings, so the crystal may be unstable against one.", "The hull is built from a list of measured and predicted phases of these elements, in the same method. Most of those were relaxed by a learned potential and then loosely by DFT, which in a few left the potential's cell as it was.", "In our tests the cohesive energies of 22 transition metals missed by 0.4 eV per atom on average, and a compound carries its elements' errors in proportion.", "The states at the Fermi level are averaged over about 0.1 eV.", "A label such as Pd1 counts that element's sites, in the structure's order.", "Our list of phases has no other structure of this formula, so none was compared.", "r²SCAN puts the magnetic metals Cr, Fe and Co too low in energy beside many of their compounds, so one that has been made can seem unstable, most of all where that element is among its competing phases. In our tests, the formation energies of CoSb, Co₂P, Zr₂Co, HfCo₂, FeGe, FeSi and Cr₃Si lay about 0.1 to 0.2 eV per atom above measured ones, but those of Pt's alloys with Cr or Fe (CrPt₃, FePt, FePt₃ and Fe₃Pt) lay about as far below.", "r²SCAN can give a metal moments that are too large, or that the real one lacks, and can choose the wrong order."], "values": {"formation_energy_eV_per_atom": -0.163, "energy_above_hull_meV_per_atom": 11, "cohesive_energy_eV_per_atom": 4.08, "band_gap_eV": 0.0, "states_at_fermi_level_per_eV_per_atom": 1.3, "unenhanced_sommerfeld_coefficient_mJ_per_K2_per_mol_of_atoms": 3.07, "density_g_per_cm3": 10.9, "volume_Å3_per_atom": 14.91, "magnetic_order": "ferromagnetic", "kind_of_order_is_decided_in_this_method": true, "net_moment_μB_per_formula_unit": 2.18, "dimensions_of_bonding": 3, "is_polar": false, "nearest_neighbours_Å": {"Cr–Pd": 2.74, "Pd–Pd": 2.74, "Mg–Pd": 2.75}, "neighbours": {"Mg": "12 Pd (8 at 2.75 and 4 at 2.76 Å) [cuboctahedron]", "Cr": "12 Pd (8 at 2.74 and 4 at 2.76 Å) [cuboctahedron]", "Pd1, Pd2 and Pd3": "12 Pd at 2.76 to 2.79 Å [cuboctahedron]", "Pd4": "8 Pd at 2.75 Å, 2 Mg at 2.76 Å and 2 Cr at 2.76 Å [cuboctahedron]", "Pd5": "1 Cr at 2.74 Å, 10 Pd at 2.74 to 2.79 Å and 1 Mg at 2.75 Å [cuboctahedron]"}, "shortest_distances_of_other_pairs_Å": {"Mg–Cr": 3.9}, "lowest_mixture_of_other_formulas": [{"formula": "MgPd7", "space_group": "Fm-3m", "share_of_atoms": 0.5, "formation_energy_eV_per_atom": -0.263, "structure_is_by_analogy": true}, {"formula": "CrPd8", "space_group": "I4/mmm", "share_of_atoms": 0.45, "formation_energy_eV_per_atom": -0.078, "structure_is_from": "OQMD"}, {"formula": "CrPd3", "space_group": "Pm-3m", "share_of_atoms": 0.05, "formation_energy_eV_per_atom": -0.161, "structure_is_from": "the Materials Project"}], "energy_above_that_mixture_meV_per_atom": 11}, "structure": {"cell": {"a": 5.514, "c": 7.846}, "sites": [["Mg", "1a", 0, 0, 0], ["Cr", "1c", 0.5, 0.5, 0], ["Pd", "1b", 0, 0, 0.5], ["Pd", "1d", 0.5, 0.5, 0.5], ["Pd", "2e", 0, 0.5, 0.5], ["Pd", "2f", 0, 0.5, 0], ["Pd", "8r", 0.2514, 0.2514, 0.2466]], "relaxed_in": "r²SCAN", "before_relaxation": {"source": "a calculated one from the Alexandria database", "space_group": "P4/mmm", "cell": {"a": 5.575, "c": 7.879}, "sites": [["Mg", "1a", 0, 0, 0], ["Cr", "1c", 0.5, 0.5, 0], ["Pd", "1b", 0, 0, 0.5], ["Pd", "1d", 0.5, 0.5, 0.5], ["Pd", "2e", 0, 0.5, 0.5], ["Pd", "2f", 0, 0.5, 0], ["Pd", "8r", 0.252, 0.252, 0.2459]]}}, "notes_on_the_results": {"notes": ["The formation energy is relative to hcp Mg, antiferromagnetic bcc Cr and fcc Pd (ferromagnetic in r²SCAN, unlike the real metal; the moments lower that metal by about 10 meV per Pd atom)."]}, "run_times": {"relaxation_and_ground_state": ["The learned potential PET-OMat, first guess at the structure, which DFT may not use (16 atoms): 19 s on 4 vCPUs (AMD EPYC).", "r²SCAN single point, 3 runs (16 atoms, spin-polarised): from 31 s (36 k-points) to 52 s (192 k-points, light settings) on 4 vCPUs (Intel Xeon), summing to 2.1 min.", "r²SCAN single point, 13 runs (spin-polarised): from 7 s (16 atoms, 250 k-points, light settings) to 9.3 min (64 atoms, 288 k-points) on 16 vCPUs, summing to 17 min.", "r²SCAN relaxation, 3 runs (spin-polarised): from 16 s (16 atoms, 150 k-points, 5 steps) to 8.0 min (64 atoms, 288 k-points, 5 steps) on 16 vCPUs, summing to 13 min.", "r²SCAN single point with band energies (16 atoms, 1,152 k-points, bands at 100 k-points, spin-polarised): 39 s on 16 vCPUs (AMD EPYC).", "Together these used 8.3 vCPU-hours."]}}